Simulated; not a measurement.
{"property": "capture of carriers at a defect's level", "host": "crystalline InGaZnO₄, with Ga and Zn ordered in rows", "formula": "InGaZnO4", "space_group": "P2/m", "defect": "Si on a site of Ga next to a vacancy of In", "symbol": "Si_Ga–v_In", "level": "(0/-1)", "lies_on": "site 2 of In's 2 kinds (6 O at a mean 2.19 Å in the crystal)", "series": ["Capture at the levels of Si_Ga–v_In in crystalline InGaZnO₄, with Ga and Zn ordered in rows", "Capture at the (0/-1) level of Si_Ga in crystalline InGaZnO₄, with Ga and Zn ordered in rows, alone and with a neighbouring defect", "Capture at the (0/-1) level of v_In in crystalline InGaZnO₄, with Ga and Zn ordered in rows, alone and with a neighbouring defect"], "method": "Every value is calculated by DFT, and not measured, in our plane-wave PAW DFT code. Each is under its method's name: the screened hybrid HSE06; DD-r²SCAN, which is r²SCAN with a share of 1/ε∞ = 0.247 of unscreened exact exchange; the middle-range hybrid HISS; or plain r²SCAN, whose gap is too narrow. The cell has 168 sites, on r²SCAN's lattice, with one mean-value k-point and smooth cutoffs centred on 510 eV (HSE06 and HISS) and 540 eV (DD-r²SCAN and r²SCAN). Each charge's start came from a search of many sites, shapes and spins in r²SCAN and HSE06, on an earlier build. HSE06 relaxed those starts. To find two states that a downhill path joins, one charge's structure is then given the other charge and relaxed. Each method relaxed both states at those spins, and followed each along the line through the minima, with closed shells kept unpolarised. Lower electronic states were searched for at both minima's structures, and not at the other points. The points take a looser SCF tolerance than the default, which moved a test's energy by under 0.2 meV. Where the carrier leaves its orbital on the defect, the difference of the two curves is extended as a straight line. Levels have Kumagai and Oba's correction (Phys. Rev. B 89, 195205), and count from that method's own band edges. The ions beyond the cell are added, as a second vibration that a point charge displaces, to the relaxation energies, Huang–Rhys factors, light, barriers and cross-sections. Cross-sections follow Alkauskas, Yan and Van de Walle (Phys. Rev. B 90, 075202), on each method's anharmonic curves. All take HSE06's electron–phonon coupling with the bands within 26 meV of the edge, uncorrected for the cell's charge, and a point charge's Sommerfeld factor at HSE06's harmonic mean mass. That analysis is by our own code. There is no spin–orbit coupling, dispersion term, vibrational entropy or narrowing of the gap by vibrations.", "lab_check": {"result": "This kind missed most of the marks that were set before it was compared with measurements. Only its levels passed. The figures are HSE06's, mostly for Si, Ge and GaN, and no gate oxide or silicon nitride was checked.", "levels": "Passed in HSE06 and DD-r²SCAN, and missed in the other two. 55 of 57 were found, and missed by 0.13 eV on average (10% of the gap), and by up to 0.67. DD-r²SCAN's missed by 0.13, HISS's by 0.18 and r²SCAN's by 0.28. Differences within a host missed by 0.14 eV, which is 90% of their mean size, though those over 0.2 eV had the right sign in 93% of pairs. The only three in oxides (Ga₂O₃ and ZnO) were all about 0.4 eV too shallow (34 to 71% of their depth). HSE06's gaps of GaN and AlN are 8% too narrow, and the other hybrids' 5 to 16% too wide. Oxides' gaps may be further off.", "relaxation_energies": "Missed. 20 were too large by 0.17 eV on average (53% of the measured mean), as an offset and not a factor, and the other hybrids' were larger still. In GaN about 0.07 eV of that comes from how the measured ones are defined. Changes within a host were good to 28%, and those over 0.1 eV had the right sign in 96% of pairs. Ten phonon energies were 37% too low, largely as they leave out the ions beyond the cell.", "light": "Missed. All 16 energies were too low, by 0.45 eV on average (17%; DD-r²SCAN's missed by 12% and HISS's by 11%) and by up to 1.3 in ZnO, though changes over 0.2 eV within a host all had the right sign. Ten widths in GaN were within 11% on average, but their order was unreliable.", "cross_sections": "Missed badly. 30 of 44 got a value. The 16 that release under three times their relaxation energy were off by a median factor of 10, and by up to 10⁵. The other 14 were off by a median factor of about 6,000, and by up to 10¹⁰ or more, nearly all too low, as were all 7 at attractive centres.", "barriers": "Missed. The cross-sections' own had a value for only 11, which missed by 0.02 eV on average, or as much as their size. Of the 16 classical barriers on the curves, 8 were under 0.1 eV, and the rest were 0.12 to 2.3 eV. So a high barrier or a small cross-section here doesn't show that the real capture is slow."}, "known_error": "A random sample, of 69 levels of 25 defects, was repeated in HSE06 in a cell about twice as large, at one k-point. In gaps over 2 eV the levels moved by 0.3% of the gap on average, the relaxation energies by 1.5% of their mean and the barriers by 5% of theirs. In narrower gaps those were 1.3%, 7% and 27%, the last mostly in a few cases. Cross-sections typically moved under twofold, but at worst by over 10⁵ (in Ge). By the later, fuller set of those repeats, about one in nine distances between the minima, and one in seven Huang–Rhys factors, moved by 10% or more. Searching 26 crossings in all coordinates changed their barriers by about 20% of their mean, and lowered 5 by over 0.1 eV. In a small cell, VASP's HSE06 repeated 172 sums of the two relaxation energies to 0.3% of their mean in the wider gaps, and to 0.5% in the narrower. In one more it ended in another electronic state, and was 55% higher. A barrier that rests on an extended curve is rough. Searching 61 defects again, with three times the random moves, found a lower state at 7 of their 183 stable charges (4%).", "definitions": "Q is the mass-weighted distance along the straight line from the higher charge's minimum (x = 0) to the lower's (x = 1). A charge's relaxation energy is its energy at the other's structure above its own minimum. Its phonon energy is from the cell's curvature along Q about that minimum, and its Huang–Rhys factor counts the phonons in its relaxation. A barrier on the curves is the least classical energy at which the two states meet, with the carrier at its band's edge. Tunnelling or a crossing off the line can make a real activation energy far lower, and a repulsive centre's field adds to it. Marcus's is (released − λ)²/4λ, for the mean relaxation energy λ, where the two are within twofold. A capture is inverted if it releases more than the final charge's relaxation energy. Light's energies are vertical ones, between the level and that band's edge. They're given where they lie in the gap and both charges keep the carrier on the defect, and don't show that it glows. A width is at half height, for a Gaussian. It takes one vibration along the line for all those in the cell, and so is narrower than they would give wherever soft and stiff ones both take part. A cross-section is for direct capture by many phonons alone, into one final structure, and is the coefficient over √(3kT/m), with the density-of-states mass. It leaves out capture through excited or hydrogen-like states, other vibrations, Auger capture and light, so a real one can be far larger. The carrier is taken to be in its band, though many oxides trap holes by themselves. A host's atom between the sites, with an empty site beside it, has sometimes just swung aside by about 1 Å, with its bonds whole. A small v is a vacancy.", "notes_with_values_in_HSE06_unless_they_name_another_method": ["Some of these results are doubtful; see the notes after them."], "band_gap_eV": {"HSE06": 3.02, "DD-r²SCAN": 4.08, "HISS": 4.04, "r²SCAN": 1.79}, "level_above_valence_band_eV": {"HSE06": 1.01, "DD-r²SCAN": 1.69, "HISS": 1.6, "r²SCAN": 0.21}, "distance_between_the_minima_u½Å": {"HSE06": 2.89, "DD-r²SCAN": 2.99, "HISS": 3.08, "r²SCAN": 1.47}, "longest_move_of_an_atom_Å": {"HSE06": 0.18, "DD-r²SCAN": 0.19, "HISS": 0.2, "r²SCAN": 0.08}, "part_of_each_relaxation_energy_from_ions_beyond_the_cell_eV": 0.26, "states": [{"charge": 0, "net_spin_μB": 2, "structure_in_HSE06": "One Si lies 0.34 Å from a 5-fold site of Ga, with 4 O at 1.63 to 1.68 Å. A 6-fold site of In is empty, 3.35 Å from the Si.", "relaxation_is_a_rough_one_from_an_extended_curve_in": "HSE06 and r²SCAN", "relaxation_energy_eV": {"HSE06": 1.03, "DD-r²SCAN": 1.17, "HISS": 1.27, "r²SCAN": 0.37}, "phonon_energy_meV": {"HSE06": 28, "DD-r²SCAN": 28, "HISS": 29, "r²SCAN": 22}, "Huang_Rhys_factor": {"HSE06": 31.0, "DD-r²SCAN": 36.0, "HISS": 39.0, "r²SCAN": 8.8}}, {"charge": -1, "net_spin_μB": 1, "structure_in_HSE06": "One Si lies 0.32 Å from a 5-fold site of Ga, with 4 O at 1.62 to 1.68 Å. A 6-fold site of In is empty, 3.36 Å from the Si.", "relaxation_energy_eV": {"HSE06": 1.2, "DD-r²SCAN": 1.29, "HISS": 1.37, "r²SCAN": 0.42}, "phonon_energy_meV": {"HSE06": 33, "DD-r²SCAN": 33, "HISS": 33, "r²SCAN": 25}, "Huang_Rhys_factor": {"HSE06": 32.0, "DD-r²SCAN": 35.0, "HISS": 37.0, "r²SCAN": 10.0}}], "electron_capture": {"reaction": "Si_Ga–v_In(0) + e⁻ → Si_Ga–v_In(-1)", "centre": "neutral", "energy_released_eV": {"HSE06": 2.01, "DD-r²SCAN": 2.39, "HISS": 2.44, "r²SCAN": 1.58}, "barrier_rests_on_an_extended_curve_in": "HSE06, DD-r²SCAN, HISS and r²SCAN", "Marcus's_barrier_eV": {"HSE06": 0.18, "DD-r²SCAN": 0.27, "HISS": 0.24, "r²SCAN": 0.88}, "emitted_light_eV": {"HSE06": 0.81, "DD-r²SCAN": 1.1, "HISS": 1.07, "r²SCAN": 1.16}, "its_width_at_0_K_eV": {"DD-r²SCAN": 0.52, "HISS": 0.53, "r²SCAN": 0.36}, "absorbed_light_that_frees_the_carrier_eV": {"DD-r²SCAN": 3.56, "HISS": 3.71}, "doubts_on_the_cross_section": "The coupling was taken at a minimum beyond the stretch over which the curves follow one orbital, so it may be another orbital's.", "direct_multiphonon_cross_section_at_300_K_cm²": {"HSE06": 2.7e-17, "DD-r²SCAN": 2.7e-18, "HISS": 3.6e-18, "r²SCAN": 8e-22}, "its_range_among_the_hybrids_in_decades": 1.0, "in_HSE06": {"coupling_eV_per_u½Å": 0.034, "coupling_taken_at": "Si_Ga–v_In(0)", "Sommerfeld_factor_at_300_K": 1.0, "coefficient_at_300_K_cm³_per_s": 6.4e-10, "cross_section_cm²": {"150 K": 9e-18, "450 K": 5.6e-17}, "its_activation_energy_near_300_K_eV": 0.05}}, "hole_capture": {"reaction": "Si_Ga–v_In(-1) + h⁺ → Si_Ga–v_In(0)", "centre": "attractive", "energy_released_eV": {"HSE06": 1.01, "DD-r²SCAN": 1.69, "HISS": 1.6, "r²SCAN": 0.21}, "barrier_rests_on_an_extended_curve_in": "HSE06, DD-r²SCAN, HISS and r²SCAN", "barrier_on_the_curves_eV": {"HSE06": 0.0, "DD-r²SCAN": 0.07, "HISS": 0.03, "r²SCAN": 0.02}, "Marcus's_barrier_eV": {"HSE06": 0.0, "DD-r²SCAN": 0.04, "HISS": 0.02, "r²SCAN": 0.02}, "emitted_light_eV": {"DD-r²SCAN": 0.52, "HISS": 0.33}, "absorbed_light_that_frees_the_carrier_eV": {"HSE06": 2.21, "DD-r²SCAN": 2.99, "HISS": 2.97, "r²SCAN": 0.63}, "doubts_on_the_cross_section": "The coupling was taken at a minimum beyond the stretch over which the curves follow one orbital, so it may be another orbital's. A value over 2.1e-14 cm² passes what s-wave scattering allows at 300 K, so it only shows that the capture is very fast.", "direct_multiphonon_cross_section_at_300_K_cm²": {"HSE06": 1.6e-13, "DD-r²SCAN": 2.7e-14, "HISS": 8.9e-14, "r²SCAN": 3.4e-14}, "its_range_among_the_hybrids_in_decades": 0.8, "in_HSE06": {"coupling_eV_per_u½Å": 0.017, "coupling_taken_at": "Si_Ga–v_In(0)", "Sommerfeld_factor_at_300_K": 18.0, "coefficient_at_300_K_cm³_per_s": 1.3e-06, "cross_section_cm²": {"150 K": 3.8e-13, "450 K": 9.5e-14}, "its_activation_energy_near_300_K_eV": -0.03}}, "agreement_between_methods": {"the_level_lies": {"in the gap's lower half": "HSE06, DD-r²SCAN, HISS and r²SCAN"}, "the_lower_barrier_on_the_curves_is": {"the hole's": "HSE06, DD-r²SCAN, HISS and r²SCAN"}, "the_electron's_capture_is": {"inverted": "HSE06, DD-r²SCAN, HISS and r²SCAN"}, "the_hole's_capture_is": {"not inverted": "HSE06 and r²SCAN", "inverted": "DD-r²SCAN and HISS"}, "range_of_λ_among_the_hybrids_as_percent_of_its_mean": 17}, "atoms_in_HSE06": {"orbital_that_takes_the_carrier": "By Löwdin's projections at x = 0.5 and one k-point, which can make like atoms differ, it has 80% on O6 (mostly p), and 2% on the half of the atoms that is furthest from the defect.", "bonds_and_near_distances_that_change_most_Å_from_0_to_-1": ["Zn1–O13 2.185 → 2.364", "O6–In2 2.226 → 2.054", "In1–O6 2.210 → 2.042", "Zn1–O6 2.021 → 1.889", "O6–O9 3.651 → 3.734", "O7–O1 3.526 → 3.603", "O6–O8 3.626 → 3.703", "O11–Ga1 2.161 → 2.087", "O12–Ga2 2.160 → 2.087"], "shortest_distances_between_a_vacancy's_neighbours_Å": ["O–O 3.05 → 3.09 (2.86 in the perfect crystal)", "O–O 3.11 → 3.11 (2.86 in the perfect crystal)", "O–O 3.10 → 3.14 (2.86 in the perfect crystal)", "O–O 3.12 → 3.12 (2.86 in the perfect crystal)", "O–O 3.15 → 3.19 (2.95 in the perfect crystal)", "O–O 3.21 → 3.24 (2.95 in the perfect crystal)"], "columns": "atom | place at x = 0, in Å from the defect's middle | move to x = 1, in Å | moments at x = 0 and 1, in μB | Bader charges likewise", "nearest_atoms": ["Si1 | 0.01 0.97 -1.36 | -0.01 0.01 -0.01 | 0.00 0.00 | 3.29 3.29", "O1 | 0.01 1.07 0.26 | -0.01 0.04 -0.03 | 0.01 0.00 | -1.51 -1.53", "O2 | 1.38 1.74 -1.84 | -0.01 -0.01 -0.05 | 0.00 0.00 | -1.54 -1.54", "O3 | 0.05 -0.65 -1.79 | 0.00 0.00 -0.01 | 0.00 0.00 | -1.52 -1.52", "O4 | -1.38 1.77 -1.83 | -0.01 0.00 -0.03 | 0.00 0.00 | -1.52 -1.52", "O5 | -1.79 -1.99 0.22 | 0.00 0.00 0.00 | 0.88 0.88 | -0.73 -0.74", "O6 | 1.79 0.06 2.52 | 0.06 0.04 -0.04 | 0.87 0.00 | -0.73 -1.29", "O7 | 1.80 -1.96 0.16 | 0.03 -0.03 -0.03 | 0.01 0.00 | -1.31 -1.31", "O8 | -0.04 -3.07 2.54 | -0.01 -0.01 0.00 | 0.01 0.01 | -1.31 -1.31", "O9 | -1.86 0.05 2.58 | -0.02 0.00 0.01 | 0.01 0.01 | -1.31 -1.31", "O10 | 0.04 0.97 -4.13 | -0.01 0.00 -0.04 | 0.00 0.00 | -1.33 -1.33", "In1 | 1.64 1.93 1.36 | 0.01 -0.09 0.09 | 0.01 0.00 | 2.00 1.99", "In2 | 3.30 -1.00 1.27 | -0.08 0.05 0.09 | 0.01 0.00 | 1.98 1.98", "Zn1 | 1.62 -0.05 4.53 | 0.03 0.02 -0.17 | 0.02 0.00 | 1.37 1.35", "O11 | 1.72 1.91 4.76 | 0.00 0.03 0.04 | 0.02 0.00 | -1.33 -1.34", "O12 | 3.36 -0.96 4.77 | 0.03 -0.01 0.04 | 0.01 0.00 | -1.33 -1.34", "O13 | 1.73 0.02 6.71 | 0.01 0.01 0.01 | 0.00 0.00 | -1.34 -1.34", "Ga1 | 1.71 1.92 6.92 | 0.00 0.00 -0.03 | 0.00 0.00 | 1.99 1.99", "Ga2 | 3.36 -0.96 6.93 | 0.00 0.01 -0.03 | 0.00 0.00 | 1.99 1.99"]}, "curves_in_HSE06": {"columns": "x | Q in u½Å | the cell's energy in eV above its own minimum, of Si_Ga–v_In(0) | of Si_Ga–v_In(-1). Brackets mark a point that the curve leaves out, as one charge's electrons are changing their state there or before it, and a dash one that wasn't obtained.", "points": ["-1.92 | -5.53 | 2.601 | –", "-1.39 | -4.02 | 1.394 | –", "-0.90 | -2.59 | 0.591 | –", "-0.42 | -1.23 | 0.135 | (1.151)", "0.00 | 0.00 | 0.000 | (0.938)", "0.25 | 0.72 | 0.048 | 0.552", "0.50 | 1.44 | 0.194 | 0.253", "0.75 | 2.16 | 0.430 | 0.066", "1.00 | 2.89 | (0.689) | 0.000", "1.37 | 3.95 | (1.003) | 0.156", "1.72 | 4.96 | – | 0.620", "2.06 | 5.94 | – | 1.422", "2.40 | 6.92 | – | 2.626"]}, "host_crystal": {"primitive_cell_Å": ["6.6346 0.0248 0.0275", "-1.6479 2.8543 0.0000", "1.6985 0.9806 8.6074"], "supercell_matrix": [[-2, -3, 1], [0, 3, -1], [-1, -3, -1]], "nearest_image_Å": 13.2, "means_over_directions_in_r²SCAN": {"optical_permittivity": 4.05, "static_permittivity": 11.9, "mean_longitudinal_optical_phonon_meV": 70}, "masses_of_one_band_and_valley_in_HSE06": {"electron": {"density_of_states": 0.25, "harmonic_mean": 0.25}, "hole": {"density_of_states": 2.1, "harmonic_mean": 1.7}}}, "notes_on_the_results": {"notes_with_values_in_HSE06_unless_they_name_another_method": ["Si_Ga–v_In(0) is never the lowest charge (a negative U), by at least 0.15 eV: +1 and -1 are equal at 1.16 eV from the valence band's edge.", "The search for starts, in HSE06 or r²SCAN, met a state a little under its own lowest Si_Ga–v_In(0), at this charge or another, in which the host had rearranged further or another defect had formed. That state wasn't taken as a start.", "When the lowest Si_Ga–v_In(0) was given an electron, it relaxed to a state 0.07 eV above the lowest Si_Ga–v_In(-1).", "In HSE06 the carrier changes its orbital on the defect between the minima. The curves keep to one orbital, so barriers beyond that change are less sure."]}, "run_times": ["HSE06 relaxation and search for lower electronic states in our DFT code, 4 runs (167 atoms): 34 to 50 s each on one H100.", "HSE06 in our DFT code: both charges' relaxations, the points of both curves, and the searches for lower electronic states (167 atoms): 337 s on one H100.", "HSE06 relaxation of the perfect supercell, and band edges in the primitive cell, in our DFT code (168 atoms): 20 s on one H200.", "HSE06 electron–phonon couplings with the band edges in our DFT code (167 atoms): 218 s on one H100.", "DD-r²SCAN in our DFT code: both charges' relaxations, the points of both curves, and the searches for lower electronic states (167 atoms): 423 s on one H100.", "DD-r²SCAN relaxation of the perfect supercell, and band edges in the primitive cell, in our DFT code (168 atoms): 27 s on one H200.", "HISS in our DFT code: both charges' relaxations, the points of both curves, and the searches for lower electronic states (167 atoms): 357 s on one H100.", "HISS relaxation of the perfect supercell, and band edges in the primitive cell, in our DFT code (168 atoms): 41 s on one H200.", "r²SCAN in our DFT code: both charges' relaxations, the points of both curves, and the searches for lower electronic states (167 atoms): 1,698 s on 32 vCPUs (AMD EPYC 9755).", "r²SCAN relaxation of the perfect supercell, and band edges in the primitive cell, in our DFT code (168 atoms): 18 s on 32 vCPUs (AMD EPYC)."]}